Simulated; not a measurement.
{"formula": "RbIrTeO6", "space_group": "P312", "property": "altermagnetism and spin splitting", "method": {"name": "r²SCAN", "program": "dft", "known_error": "Its classing of a given order agreed with a second analysis for all 137 antiferromagnets in our tests, so it is as sure as the calculated order and structure."}, "notes": ["These values belong to the calculated collinear order, which may well not be the real one, and another order would have others.", "The values leave out spin–orbit coupling.", "The remaining notes are on the crystal's structure and ground state.", "The ground state's two gaps alone don't show whether spin–orbit coupling has inverted the bands.", "With spin–orbit coupling a gap in r²SCAN is usually too narrow, unless the bands are inverted, so it needn't be nearer the real one than the gap without.", "The magnetic orders were compared without spin–orbit coupling, which is strong on Ir, and can change which is lowest.", "r²SCAN can choose the wrong magnetic order, or give one to a crystal that really has none."], "caution": "The crystal's structure or ground state is in some doubt; see the notes after the results.", "values": {"is_altermagnet": false, "largest_spin_moment_within_a_sphere_μB": 0.83}, "structure": {"cell": {"a": 5.235, "c": 6.347}, "sites": [["Rb", "1a", 0, 0, 0], ["Ir", "1d", "1/3", "2/3", 0.5], ["Te", "1f", "2/3", "1/3", 0.5], ["O", "6l", -0.0015, 0.3856, 0.6727]], "relaxed_in": "r²SCAN", "starting_structure": "a calculated one from the Alexandria database"}, "ground_state": {"method": "r²SCAN", "program": "dft", "energy_above_hull_meV_per_atom": 19, "magnetic_order": "antiferromagnetic", "kind_of_order_is_decided_in_this_method": false}, "notes_on_the_results": {"notes": ["In the calculated order, spins are parallel out to 5.23 Å, and opposed in all of the Ir–Ir pairs at 6.35 Å and in all at 8.23 Å. The real crystal's pattern can be another.", "It isn't an altermagnet, since a translation takes one spin's atoms to the other's, which makes the two spins' bands the same at every k-point. None of the orders that were searched is one.", "The remaining notes are on the crystal's structure and ground state.", "The magnetic order is undecided, since the lowest states are too close to rank with confidence.", "Without a U, the gap in r²SCAN of a compound with moments on an open d shell can be several times too narrow.", "By the formula's charges, its Ir has four 5d electrons, and in an octahedron spin–orbit coupling usually leaves such an ion with no moment (J = 0). So the real crystal may well have no moments on Ir, and no order of them. In our tests K₂OsBr₆ and Ba₂YIrO₆ kept their moments even with the coupling, though both are really non-magnetic (Warzanowski et al., doi:10.1103/PhysRevB.108.125120, 2023; and Hammerath et al., arXiv:1707.06027, 2017)."]}}